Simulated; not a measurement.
{"formula": "MgHgSe2", "space_group": "Pmn2_1", "property": "Seebeck coefficient against doping and temperature", "of": {"carriers": "holes"}, "method": {"name": "Boltzmann equation at a constant relaxation time, on HSE06's bands with spin–orbit coupling, as our own script fitted them to its levels and r²SCAN's", "program": "The DFT code and BoltzTraP2 26.3.1", "known_error": "In our tests on 16 doped crystals with gaps under 1 eV in r²SCAN, it missed 66 measured coefficients by 20 μV/K in the median, and nine in ten by under 70."}, "notes": ["BoltzTraP2 interpolated the bands from 177 k-points that symmetry leaves distinct, and misses further points near the edges by about 1 meV.", "Each mass is that of one parabolic band with as many holes and the same conductivity or Seebeck coefficient.", "The values without an axis are for grains of all orientations side by side.", "While one sign of carrier conducts, the coefficient depends on how the relaxation time changes with energy, and not on its length. The second set of values has scattering in proportion to the density of states, which in doped crystals missed measurements by more, nearly always falling short, and sometimes had the wrong sign.", "The highest power factor is sought among the dopings of 10¹⁷ to 10²¹ per cm³ that give the coefficient the carriers' own sign, and leave the Fermi level within 0.5 eV of the gap.", "Doping only moves the Fermi level in the static crystal's bands, which is crude at 10²¹ per cm³. Phonon drag and polarons are left out, and whether the crystal can be so doped or so heated isn't calculated.", "The remaining notes are on the crystal's structure and ground state.", "Without spin–orbit coupling, a narrow gap in r²SCAN+rVV10 of a compound of Sb, Te, Hg or Tl can be too wide as well as too narrow."], "structure": {"cell": {"a": 4.292, "b": 7.333, "c": 6.979}, "sites": [["Mg", "2a", 0, 0.0803, 0], ["Hg", "2a", 0, 0.4085, 0.4966], ["Se", "2a", 0, 0.0663, 0.3677], ["Se", "2a", 0, 0.4105, 0.8789]], "relaxed_in": "r²SCAN+rVV10", "starting_structure": "a calculated one from the Alexandria database"}, "values": {"net_doping_per_cm3": [1e+18, 1e+19, 1e+20, 1e+21], "seebeck_coefficient_microvolt_per_K": {"300 K": [443, 253, 106, 37], "600 K": [559, 363, 185, 72], "900 K": [629, 433, 245, 105]}, "seebeck_coefficient_with_scattering_by_density_of_states_microvolt_per_K": {"300 K": [363, 175, 44, 16], "600 K": [474, 279, 107, 25], "900 K": [532, 345, 161, 41]}, "seebeck_coefficient_by_axis_microvolt_per_K": {"a": {"300 K": [436, 246, 97, 31], "600 K": [546, 350, 172, 62], "900 K": [614, 417, 229, 93]}, "b": {"300 K": [450, 261, 109, 45], "600 K": [564, 368, 187, 78], "900 K": [633, 438, 250, 114]}, "c": {"300 K": [474, 285, 136, 45], "600 K": [603, 407, 224, 86], "900 K": [670, 474, 282, 122]}}, "conductivity_over_relaxation_time_1e18_per_ohm_m_s": {"300 K": [0.054, 0.51, 4.0, 22], "600 K": [0.038, 0.38, 3.3, 21], "900 K": [0.031, 0.3, 2.8, 21]}, "conductivity_over_relaxation_time_by_axis_1e18_per_ohm_m_s": {"a": {"300 K": [0.12, 1.2, 8.5, 37], "600 K": [0.082, 0.8, 6.8, 36], "900 K": [0.061, 0.6, 5.5, 35]}, "b": {"300 K": [0.013, 0.13, 1.1, 6.1], "600 K": [0.0099, 0.097, 0.87, 5.9], "900 K": [0.008, 0.08, 0.75, 5.7]}, "c": {"300 K": [0.024, 0.23, 2.3, 22], "600 K": [0.023, 0.23, 2.3, 22], "900 K": [0.022, 0.22, 2.2, 21]}}, "undoped_seebeck_coefficient_microvolt_per_K": {"900 K": -513}, "undoped_seebeck_coefficient_with_scattering_by_density_of_states_microvolt_per_K": {"900 K": -720}, "undoped_seebeck_coefficient_by_axis_microvolt_per_K": {"a": {"900 K": -367}, "b": {"900 K": -712}, "c": {"900 K": -545}}, "undoped_conductivity_over_relaxation_time_1e18_per_ohm_m_s": {"900 K": 0.0016}, "undoped_conductivity_over_relaxation_time_by_axis_1e18_per_ohm_m_s": {"a": {"900 K": 0.0022}, "b": {"900 K": 0.0013}, "c": {"900 K": 0.0014}}, "undoped_carriers_of_each_sign_per_cm3": {"900 K": 8300000000000000.0}, "fermi_level_below_the_valence_band_top_eV": {"300 K": [-0.07, 0.0, 0.09, 0.3], "600 K": [-0.21, -0.09, 0.05, 0.29], "900 K": [-0.38, -0.2, 0.0, 0.27]}, "conductivity_mass_in_electron_masses": {"300 K": [0.52, 0.55, 0.71, 1.3], "600 K": [0.74, 0.75, 0.85, 1.3], "900 K": [0.92, 0.93, 1.0, 1.4]}, "seebeck_mass_in_electron_masses": {"300 K": [0.67, 0.69, 0.83, 1.2], "600 K": [0.83, 0.84, 0.91, 1.2], "900 K": [0.96, 0.96, 1.0, 1.3]}, "highest_power_factor_over_relaxation_time_1e10_W_per_m_K2_s": {"300 K": 4.5, "600 K": 12, "900 K": 23}, "doping_at_that_power_factor_per_cm3": {"300 K": 6e+19, "600 K": 2e+20, "900 K": 9e+20}, "seebeck_coefficient_at_that_power_factor_microvolt_per_K": {"300 K": 129, "600 K": 139, "900 K": 112}, "gap_of_these_bands_eV": 1.28}, "ground_state": {"method": "r²SCAN+rVV10", "program": "dft", "energy_above_hull_meV_per_atom": 35, "magnetic_order": "none"}, "notes_on_the_results": {"notes": ["The bands are r²SCAN's, corrected by a fit to HSE06's own levels at 39 k-points. Near the edges the fit misses a point that is left out of it by about 4 meV, on average.", "The bands have a gap of 1.28 eV, against a gap of 0.84 eV in r²SCAN with spin–orbit coupling.", "Within 0.3 eV of their top, the valence bands have maxima at Γ (one valley) and at Γ (one valley, 0.24 eV lower).", "The undoped values hang on the gap, and the coefficient above all on the assumption that electrons and holes have the same relaxation time. At 900 K they hold only for a perfect crystal, since a real one's defects can outnumber so few carriers. At 300 and 600 K the gap is too wide for the sums to give them."]}, "run_times": {"this_property": ["r²SCAN single point, 2 runs (8 atoms): 12 s (54 k-points) and 18 s (168 k-points) on 4 vCPUs (AMD EPYC).", "r²SCAN single point with band energies (8 atoms, 108 k-points, bands at 135 k-points): 16 s on 16 vCPUs (AMD EPYC).", "r²SCAN single point with band energies (8 atoms, 108 k-points, bands at 4 k-points): 14 s on 4 vCPUs (AMD EPYC).", "r²SCAN+SOC single point with band energies, 5 runs (8 atoms, 90 k-points): from 13 s (bands at 33 k-points) to 98 s (bands at 69 k-points) on 16 vCPUs, summing to 2.9 min.", "Gaussian-process model of a hybrid's correction to the bands, 3 runs: 1 to 2 s each on 4 vCPUs (AMD EPYC), summing to 4 s.", "HSE06+SOC single point with band energies, 2 runs (8 atoms, 16 k-points, light settings): 2.5 min (bands at 12 k-points) and 2.5 min (bands at 18 k-points) on 16 vCPUs (Intel Xeon).", "BoltzTraP2, band interpolation and Boltzmann transport (8 atoms, 12 bands, 177 irreducible k-points): 8 s on 4 vCPUs (AMD EPYC).", "BoltzTraP2, band interpolation and search for valleys (8 atoms, 12 bands, 177 irreducible k-points): 6 s on 4 vCPUs (AMD EPYC).", "Together these used 2.3 vCPU-hours."]}}